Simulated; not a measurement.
{"molecule": "Fe(acac)2", "what": "How bis(acetylacetonato)iron ionises, takes up an electron and breaks into ions, in the gas", "formula": "C10H14FeO4", "ligands": {"acac": "acetylacetonato"}, "about": "Each species is calculated as one molecule in vacuum, in its lowest form found. Molecules are chosen to fill series, and some have never been made.", "series": ["The ions of M(acac)2, in the gas", "The ions of FeX2, in the gas", "The ions of Fe(acac)ₙ, in the gas", "Ions by the loss of acac from M(acac)2, in the gas", "Ions by the loss of X from FeX2, in the gas", "Ions by the loss of acac from Fe(acac)ₙ, in the gas"], "method": {"program": "PySCF 2.15.1, with density fitting. Our own code converges most of its orbitals, by direct minimisation, moves the atoms, and does some of its sums in a faster order.", "structures": "Relaxed in ωB97X-D3(BJ) and def2-TZVP (def2-SVP on C and H past 12 atoms), with core potentials beyond Kr, and with diffuse s and p functions for an anion. Differences of its forces gave the harmonic vibrations. Hirshfeld's charges and spins rest on spherical, spin-restricted Hartree–Fock atoms in their ground configurations, with fractional fillings.", "search": "A neutral's shapes, conformers and spins were searched with the learned potential OrbMol-v2, and then with DFT. Each ion was relaxed in its likely spins, first in def2-SVP, from the neutral's structure, from forms that the potential proposed and, with up to 8 atoms, from stretched and bent ones. It's the lowest form that any start reached, even if its bonds changed. Other isomers weren't searched for, and may lie lower.", "energies": "Differences of single points on those structures, with all electrons and scalar relativity (X2C), in x2c-TZVPPall with diffuse s, p and d functions (on H, x2c-TZVPall with a diffuse s). Each electronic state is the lowest found in ωB97X-D3(BJ), and the other methods start from it. Open shells are unrestricted, and so is a singlet where that was found to lower it. The main method is ωB97M-V, whose VV10 term is added after convergence, and B2GP-PLYP is a double hybrid. Each species has the spin that is lowest in ωB97M-V, unless all three other functionals put another lower. PBE0, and r²SCAN more so, tend to spread a hole or an extra electron too widely, which makes such ions too stable. An anion counts only if it holds its electron, in ωB97M-V and at its own structure, since the energy of one that doesn't depends on the basis.", "shared_terms": "Every method's value includes the same spin–orbit shift, from two-component X2C with Boettger's screening, in a split-valence basis, with 30% exact and 70% non-collinear Slater exchange, whose spin part is scaled where a transition metal's spin would otherwise change. In tests that scaling itself lowered a state by up to 0.14 eV (2% of an ionisation energy), and which states had it isn't recorded. The shift can also miss much of a degenerate level's lowering, which matters most in small radicals of heavy metals. Adiabatic values and thresholds are for 0 K, with the same unscaled zero-point energies. Vertical ones have none. An affinity is positive where the anion lies below the neutral.", "neutrals_whose_search_was_refined_in_PBE0-D3(BJ)_in_dft": ["Fe(acac)2", "Fe(acac)", "acac"]}, "checks_against_measurements": ["On 24 measured vertical ionisation energies of transition metals' compounds (d⁰ and d¹⁰ halides and oxides, metallocenes and two carbonyls), ωB97M-V is off by a mean of 0.22 eV (2.3%), which passes the limit of 5% that was set beforehand, as do its trends. It had no case like this one, so this counts as unchecked.", "On 23 measured adiabatic ionisation energies of transition metals' compounds (small oxides, carbonyls, Cp compounds and three monofluorides), ωB97M-V is off by a mean of 0.22 eV (2.9%), which passes the limit of 5% that was set beforehand, as do its trends. It had no case like this one, so this counts as unchecked.", "On 36 measured adiabatic electron affinities of transition metals' compounds (mostly oxides and carbonyls, with only two halides), ωB97M-V is off by a mean of 0.20 eV (9.8%), which passes the limit of 12% that was set beforehand, as do its trends. Its mean signed error is -5.6%, and its largest is 0.82 eV. Its differences between related molecules are 32% off, and 71 of the 72 that are clearly not zero have the right sign. The other methods' mean errors are PBE0-D3(BJ) 9.5% on 36, r²SCAN-D4 10.7% on 36, B2GP-PLYP-D3(BJ) 18.5% on 36, CCSD(T) 4.9% on 30.", "On 14 measured vertical detachment energies (two thirds of them of metal halides' closed-shell anions), ωB97M-V is off by a mean of 0.13 eV (2.7%), but that is too few to judge. It gave no value for 1 more. Its mean signed error is -2.0%, and its largest is 0.22 eV. Its differences between related molecules are 17% off, and 5 of the 5 that are clearly not zero have the right sign. The other methods' mean errors are PBE0-D3(BJ) 11.1% on 14, r²SCAN-D4 15.0% on 14, B2GP-PLYP-D3(BJ) 5.4% on 14, CCSD(T) 1.2% on 14.", "On 16 measured thresholds of dissociative ionisation (of halomethanes, three hydrides and three carbonyls), ωB97M-V is off by a mean of 0.25 eV (2.1%), which passes the limit of 3% that was set beforehand, as do its trends. It had no case like this one, so this counts as unchecked.", "Vertical affinities and the other thresholds have no check of their own."], "check_of_the_search": "120 of these molecules, of up to 25 atoms, were drawn at random and calculated again from other starts, with twice the search. Of 63 main-group ones, 59 kept their ionisation energies and adiabatic affinity within 0.05 eV (about 0.5% of an ionisation energy), and in 1 a value changed by over 0.2 eV or only one search found the ion. Of 57 with a transition metal, 54 kept their ionisation energies and adiabatic affinity within 0.05 eV (about 0.5% of an ionisation energy), and in none a value changed by over 0.2 eV or only one search found the ion.", "check_in_a_second_code": "Psi4 1.11 repeated ωB97M-V's single points for 56 small molecules drawn at random, from its own first guess and with no search for the electronic state. Of 99 adiabatic ionisation energies and affinities, 88 agree within 0.02 eV (about 0.2% of an ionisation energy, or 1% of an affinity), and 9 differ by over 0.1 eV. In 8 of those Psi4's total energies are the higher, as they would be if it stopped in a higher state. The median difference is 0.3 meV. ", "doubts": ["Some of these results are doubtful; see the notes after them."], "ionisation": {"vertical_ionisation_energy": {"eV": {"ωB97M-V": 7.27, "PBE0-D3(BJ)": 7.02, "r²SCAN-D4": 6.72, "B2GP-PLYP-D3(BJ)": 7.27}, "agreement": "They agree on its sign, and span 0.55 eV (8% of ωB97M-V's).", "of_which_eV": {"spin–orbit": 0.0}}, "adiabatic_ionisation_energy": {"eV": {"ωB97M-V": 6.85, "PBE0-D3(BJ)": 6.64, "r²SCAN-D4": 6.36, "B2GP-PLYP-D3(BJ)": 6.82}, "agreement": "They agree on its sign, and span 0.49 eV (7% of ωB97M-V's).", "of_which_eV": {"zero-point": 0.02, "spin–orbit": 0.0}}, "the_ion's_relaxation_from_the_neutral's_structure_in_ωB97M-V_eV": -0.43, "the_orbital_that_is_emptied_in_ωB97M-V": {"percent_on": {"Fe 3d": 91, "C 2p": 7}, "rms_radius_Å": 1.2, "without_that_electron_it_is_a": "sextet"}}, "attachment": {"adiabatic_electron_affinity": {"eV": {"ωB97M-V": 0.08, "PBE0-D3(BJ)": 0.16, "r²SCAN-D4": 0.29, "B2GP-PLYP-D3(BJ)": -0.06}, "agreement": "They disagree on its sign, and span 0.35 eV (438% of ωB97M-V's).", "of_which_eV": {"zero-point": 0.11, "spin–orbit": 0.0}}, "anion's_vertical_detachment_energy": {"eV": {"ωB97M-V": 0.53, "PBE0-D3(BJ)": 0.6, "r²SCAN-D4": 0.65, "B2GP-PLYP-D3(BJ)": 0.38}, "agreement": "They agree on its sign, and span 0.27 eV (51% of ωB97M-V's).", "of_which_eV": {"spin–orbit": 0.0}}, "the_extra_electron's_orbital_in_the_relaxed_anion_in_ωB97M-V": {"percent_on": {"Fe 3d": 94}, "rms_radius_Å": 0.9, "without_that_electron_it_is_a": "quintet"}, "notes": ["At the neutral's structure, Fe(acac)2⁻ isn't bound in these calculations, so no vertical affinity is given."]}, "breaking": {"a_threshold_is": "The least energy that an electron has to bring, for two parts at rest in their lowest forms. An ion can appear later than that, since no barrier or rate of breaking is calculated, and attachment happens only at the molecule's resonances, which aren't calculated either. A negative threshold means that the step gives out energy. To break a bond into neutrals or an ion pair, an electron usually has to excite the molecule first, which can take several eV more than the energy given. Only the breaks that are listed were calculated, and another, such as one within a ligand or the loss of H2 or HX, may need less.", "breaks": [{"parts": [{"species": "Fe(acac)", "name": "(acetylacetonato)iron", "spins": {"Fe(acac)": "sextet", "Fe(acac)⁺": "quintet", "Fe(acac)⁻": "quintet"}, "in_ωB97M-V_eV": {"adiabatic ionisation energy": 6.07, "adiabatic electron affinity": 0.65}}, {"species": "acac", "name": "the neutral radical of the acetylacetonato ligand", "spins": {"acac": "doublet", "acac⁺": "singlet", "acac⁻": "singlet"}, "in_ωB97M-V_eV": {"adiabatic ionisation energy, to acac⁺ (rearranged)": 8.28, "adiabatic electron affinity": 2.71}, "notes": ["acac⁺ has 1 new O–C contact at a bonding distance (1.54 Å).", "In the search's def2-SVP, the lowest form with the neutral's bonds is a triplet 1.3 eV higher, which may not be a minimum."]}], "thresholds": [{"bond dissociation energy at 0 K": "Fe(acac)2 → Fe(acac) + acac", "eV": {"ωB97M-V": 4.91, "PBE0-D3(BJ)": 4.79, "r²SCAN-D4": 4.91, "B2GP-PLYP-D3(BJ)": 4.95}, "agreement": "They agree on its sign, and span 0.16 eV (3% of ωB97M-V's).", "of_which_eV": {"zero-point": -0.11, "spin–orbit": 0.0}}, {"dissociative ionisation": "e⁻ + Fe(acac)2 → Fe(acac)⁺ + acac + 2 e⁻", "eV": {"ωB97M-V": 10.98, "PBE0-D3(BJ)": 10.97, "r²SCAN-D4": 11.1, "B2GP-PLYP-D3(BJ)": 11.16}, "agreement": "They agree on its sign, and span 0.19 eV (2% of ωB97M-V's).", "of_which_eV": {"zero-point": -0.1, "spin–orbit": 0.0}, "dissociation_energy_of_Fe(acac)2⁺_into_these_in_ωB97M-V_eV": 4.13}, {"dissociative ionisation": "e⁻ + Fe(acac)2 → Fe(acac) + acac⁺ (rearranged) + 2 e⁻", "eV": {"ωB97M-V": 13.19, "PBE0-D3(BJ)": 13.16, "r²SCAN-D4": 13.33, "B2GP-PLYP-D3(BJ)": 13.27}, "agreement": "They agree on its sign, and span 0.17 eV (1% of ωB97M-V's).", "of_which_eV": {"zero-point": -0.09, "spin–orbit": 0.0}, "dissociation_energy_of_Fe(acac)2⁺_into_these_in_ωB97M-V_eV": 6.34}, {"dissociative attachment": "e⁻ + Fe(acac)2 → Fe(acac)⁻ + acac", "eV": {"ωB97M-V": 4.26, "PBE0-D3(BJ)": 4.3, "r²SCAN-D4": 4.18, "B2GP-PLYP-D3(BJ)": 4.5}, "agreement": "They agree on its sign, and span 0.32 eV (8% of ωB97M-V's).", "of_which_eV": {"zero-point": -0.15, "spin–orbit": 0.0}, "dissociation_energy_of_Fe(acac)2⁻_into_these_in_ωB97M-V_eV": 4.34}, {"dissociative attachment": "e⁻ + Fe(acac)2 → Fe(acac) + acac⁻", "eV": {"ωB97M-V": 2.2, "PBE0-D3(BJ)": 2.11, "r²SCAN-D4": 2.2, "B2GP-PLYP-D3(BJ)": 2.14}, "agreement": "They agree on its sign, and span 0.09 eV (4% of ωB97M-V's).", "of_which_eV": {"zero-point": -0.1, "spin–orbit": 0.0}, "dissociation_energy_of_Fe(acac)2⁻_into_these_in_ωB97M-V_eV": 2.27}, {"ion pair": "e⁻ + Fe(acac)2 → Fe(acac)⁺ + acac⁻ + e⁻", "eV": {"ωB97M-V": 8.27, "PBE0-D3(BJ)": 8.29, "r²SCAN-D4": 8.39, "B2GP-PLYP-D3(BJ)": 8.35}, "agreement": "They agree on its sign, and span 0.12 eV (1% of ωB97M-V's).", "of_which_eV": {"zero-point": -0.1, "spin–orbit": 0.0}}]}], "notes": ["In ωB97M-V the lowest dissociative ionisation here is e⁻ + Fe(acac)2 → Fe(acac)⁺ + acac + 2 e⁻, at 10.98 eV. It's the lowest in the other methods too.", "In ωB97M-V the lowest dissociative attachment here is e⁻ + Fe(acac)2 → Fe(acac) + acac⁻, at 2.20 eV. It's the lowest in the other methods too."]}, "structures": [{"species": "Fe(acac)2", "spin": "quintet", "⟨S²⟩_in_ωB97M-V": 6.02, "spins_relaxed": ["triplet", "quintet"], "in_ωB97X-D3(BJ)": {"parts": [{"part": "Fe", "count": 1, "Hirshfeld_charge_e": 0.45, "Hirshfeld_spin": 3.66}, {"part": "acac", "count": 2, "distances_Å": {"Fe–O": [1.974, 1.974]}, "Hirshfeld_charge_e": -0.23, "Hirshfeld_spin": 0.17}], "angles_degrees": {"O–Fe–O": [91, 119, 120]}, "zero_point_energy_eV": 6.169, "atoms_Å": "Fe 0.000 0.000 0.000; C 0.928 0.672 -4.124; C 1.119 0.631 -2.626; O 0.127 0.193 -1.960; C 2.338 1.064 -2.069; C 2.631 1.072 -0.692; C 3.979 1.560 -0.219; O 1.835 0.691 0.226; H 1.811 1.057 -4.652; H 0.057 1.305 -4.355; H 0.699 -0.343 -4.482; H 3.110 1.417 -2.753; H 3.831 2.403 0.474; H 4.472 0.755 0.348; H 4.629 1.876 -1.046; C -1.553 -3.441 2.016; C -1.429 -1.999 1.583; O -0.475 -1.750 0.778; C -2.341 -1.045 2.075; C -2.324 0.323 1.743; C -3.361 1.246 2.339; O -1.487 0.874 0.960; H -2.389 -3.604 2.709; H -1.686 -4.071 1.124; H -0.612 -3.751 2.497; H -3.114 -1.391 2.761; H -3.922 1.726 1.523; H -4.059 0.724 3.006; H -2.849 2.046 2.896"}}, {"species": "Fe(acac)2⁺", "spin": "sextet", "⟨S²⟩_in_ωB97M-V": 8.76, "spins_relaxed": ["doublet", "quartet", "sextet"], "electronic_energies_of_other_low_spins_over_this_one_eV": {"quartet": {"ωB97M-V": 0.29, "PBE0-D3(BJ)": 0.31, "r²SCAN-D4": 0.03, "B2GP-PLYP-D3(BJ)": 0.41}}, "starts_relaxed": {"by the learned potential": 44, "by DFT": 6}, "in_ωB97X-D3(BJ)": {"parts": [{"part": "Fe", "count": 1, "Hirshfeld_charge_e": 0.72, "Hirshfeld_spin": 4.16}, {"part": "acac", "count": 2, "distances_Å": {"Fe–O": [1.873, 1.873]}, "Hirshfeld_charge_e": 0.14, "Hirshfeld_spin": 0.42}], "angles_degrees": {"O–Fe–O": [95, 117]}, "zero_point_energy_eV": 6.185, "atoms_Å": "Fe 0.000 0.000 0.000; C 0.820 0.633 -4.046; C 1.054 0.609 -2.570; O 0.062 0.158 -1.866; C 2.265 1.046 -2.015; C 2.562 1.051 -0.645; C 3.883 1.533 -0.136; O 1.736 0.649 0.271; H 1.685 1.020 -4.598; H -0.065 1.254 -4.256; H 0.587 -0.388 -4.386; H 3.032 1.405 -2.699; H 3.711 2.361 0.569; H 4.363 0.720 0.430; H 4.544 1.865 -0.945; C -1.483 -3.395 1.927; C -1.386 -1.958 1.525; O -0.415 -1.682 0.712; C -2.290 -1.002 2.008; C -2.265 0.361 1.680; C -3.269 1.316 2.241; O -1.391 0.892 0.883; H -2.318 -3.580 2.614; H -1.602 -4.011 1.021; H -0.536 -3.697 2.401; H -3.068 -1.343 2.690; H -3.801 1.803 1.409; H -3.989 0.821 2.904; H -2.738 2.107 2.793"}}, {"species": "Fe(acac)2⁻", "spin": "quartet", "⟨S²⟩_in_ωB97M-V": 4.63, "spins_relaxed": ["doublet", "quartet", "sextet"], "electronic_energies_of_other_low_spins_over_this_one_eV": {"sextet": {"ωB97M-V": 0.18, "PBE0-D3(BJ)": 0.17, "r²SCAN-D4": 0.15, "B2GP-PLYP-D3(BJ)": 0.11}, "doublet": {"ωB97M-V": 0.35, "PBE0-D3(BJ)": 0.49, "r²SCAN-D4": 0.11, "B2GP-PLYP-D3(BJ)": 0.63, "note": "This is a mixture of spins (⟨S²⟩ is 1.58 in ωB97M-V), so the pure doublet's gap may differ much."}}, "starts_relaxed": {"by the learned potential": 60, "by DFT": 6}, "in_ωB97X-D3(BJ)": {"parts": [{"part": "Fe", "count": 1, "Hirshfeld_charge_e": 0.38, "Hirshfeld_spin": 3.52}, {"part": "acac", "count": 1, "distances_Å": {"Fe–O": [2.108, 2.108]}, "Hirshfeld_charge_e": -0.45, "Hirshfeld_spin": 0.09}, {"part": "acac", "count": 1, "distances_Å": {"Fe–O": [1.907, 1.907]}, "Hirshfeld_charge_e": -0.93, "Hirshfeld_spin": -0.61}], "angles_degrees": {"O–Fe–O": [86, 105, 116, 117]}, "zero_point_energy_eV": 6.059, "atoms_Å": "Fe 0.000 0.000 0.000; C 1.058 0.692 -4.237; C 1.216 0.658 -2.723; O 0.221 0.229 -2.084; C 2.440 1.099 -2.168; C 2.729 1.122 -0.783; C 4.096 1.626 -0.342; O 1.961 0.760 0.144; H 1.952 1.073 -4.753; H 0.193 1.325 -4.489; H 0.836 -0.326 -4.593; H 3.214 1.445 -2.855; H 3.956 2.480 0.339; H 4.601 0.831 0.229; H 4.734 1.931 -1.185; C -1.446 -3.421 1.895; C -1.289 -1.984 1.453; O -0.276 -1.783 0.616; C -2.172 -0.990 1.920; C -2.207 0.391 1.640; C -3.260 1.276 2.264; O -1.364 1.036 0.839; H -2.294 -3.553 2.586; H -1.602 -4.082 1.021; H -0.527 -3.775 2.399; H -2.951 -1.345 2.604; H -3.864 1.773 1.481; H -3.941 0.711 2.921; H -2.790 2.081 2.858"}}], "notes_on_the_results": {"doubts": ["In ωB97M-V, Fe(acac)2⁻ is a mixture of spins (⟨S²⟩ is 4.63, against 3.75 for a pure quartet), and no energy is corrected for that.", "The methods disagree on the spin of Fe(acac): the quartet is lower in ωB97M-V, by up to 0.03 eV. The relaxed Fe(acac) is taken as the sextet in every method.", "The lowest state of Fe(acac)2 at the anion's structure differs from the anion's by more than one electron's orbital, so a spectrum's first strong band may be another's."]}, "run_times": ["ωB97X-D3(BJ) relaxations of a neutral species, with its vibrations, and its single points in four functionals and with spin–orbit coupling, and its ions at that structure, its Hartree–Fock orbitals and its dipole in small fields, in PySCF (29 atoms): 5,461 s on 16 vCPUs (Intel Xeon).", "search over the ions' shapes, conformers and spins, with the learned potential OrbMol-v2, 3 runs (14 to 29 atoms): 89 to 351 s each on 4 vCPUs (AMD EPYC).", "ωB97X-D3(BJ) relaxations of a cation, with its vibrations, and its single points in four functionals and with spin–orbit coupling, in PySCF (29 atoms): 4,999 s on 16 vCPUs (Intel Xeon).", "ωB97X-D3(BJ) relaxations of an anion, with its vibrations, and its single points in four functionals and with spin–orbit coupling, in PySCF (29 atoms): 8,417 s on 16 vCPUs (AMD EPYC).", "ωB97X-D3(BJ) relaxations of a neutral species, with its vibrations, and its single points in four functionals and with spin–orbit coupling, and its ions at that structure, its Hartree–Fock orbitals and its dipole in small fields, in PySCF, 2 runs (14 to 15 atoms): 653 to 1,910 s each on 8 vCPUs (AMD EPYC).", "ωB97X-D3(BJ) relaxations of a cation, with its vibrations, and its single points in four functionals and with spin–orbit coupling, in PySCF, 2 runs (14 to 15 atoms): 431 to 1,600 s each on 8 vCPUs (AMD EPYC).", "ωB97X-D3(BJ) relaxations of an anion, with its vibrations, and its single points in four functionals and with spin–orbit coupling, in PySCF, 2 runs (14 to 15 atoms): 517 to 2,453 s each on 8 vCPUs (Intel Xeon)."]}